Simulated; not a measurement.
{"formula": "Sr2TaMoO6", "space_group": "I4/m", "property": "effective masses", "method": {"name": "r²SCAN+U without spin–orbit coupling or phonons, as the bare bands' conductivity masses, averaged over each edge's carriers at 300 K", "program": "The DFT code and BoltzTraP2 26.3.1"}, "notes": ["A carrier's mass is the harmonic mean over directions.", "The distance to the next band is the least at one k-point, among the states within 0.1 eV of the edge.", "Spin–orbit coupling on its heavy atoms can change the masses markedly.", "The moments are held in their order, which a real crystal may have lost at 300 K. Another order, even of nearly the same energy, can halve or double a heavy mass.", "Values are capped at 50 mₑ. A heavier mass is only rough, and the interpolation's noise can make it far too light.", "These masses can depend strongly on the U, and with the same U two codes differed by a quarter in one of our tests. Real carriers in such a crystal may hop as small polarons, which are left out.", "The remaining notes are on the crystal's structure and ground state.", "The gap in r²SCAN+U may be too narrow, but a U on Mo or W can also open a gap in a crystal that is really a metal.", "r²SCAN+U can choose the wrong magnetic order, or give one to a crystal that really has none."], "caution": "Some of these results are doubtful; see the notes after them.", "structure": {"cell": {"a": 5.674, "c": 8.161}, "sites": [["Sr", "4d", 0, 0.5, 0.25], ["Ta", "2a", 0, 0, 0], ["Mo", "2b", 0, 0, 0.5], ["O", "4e", 0, 0, 0.2428], ["O", "8h", 0.194, 0.2902, 0]], "relaxed_in": "r²SCAN+U (U = 2.7 eV on Mo)", "starting_structure": "a calculated one, made by putting other elements into a structure from the Materials Project or the Crystallography Open Database and relaxing it with the learned potential PET-OMat"}, "values": {"electron_mass_mₑ": 0.7, "electron_masses_by_direction_mₑ": {"in the ab plane": 0.47, "along c": "over 50"}, "electron_density_of_states_mass_mₑ": 1.6, "effective_density_of_conduction_states_at_300_K_per_cm3": 5.1e+19, "distance_to_the_next_conduction_band_of_its_spin_eV": 0.5, "hole_mass_mₑ": 3.3, "hole_masses_by_direction_mₑ": {"in the ab plane": 2.2, "along c": "over 50"}, "hole_density_of_states_mass_mₑ": 5.6, "effective_density_of_valence_states_at_300_K_per_cm3": 3.3e+20, "distance_to_the_next_valence_band_of_its_spin_eV": 0.27}, "ground_state": {"method": "r²SCAN+U", "program": "dft", "energy_above_hull_meV_per_atom": 0, "magnetic_order": "antiferromagnetic"}, "notes_on_the_results": {"notes": ["Electrons: 0.47 mₑ in the ab plane and 310 along c, with a harmonic mean of 0.70. Their density-of-states mass, with all bands and valleys, is 1.61 mₑ. At the edge's own wavevector, the next band of its spin lies 0.68 eV higher. Among the states within 0.1 eV of the edge, that vertical distance falls to about 0.50 eV.", "Holes: 2.20 mₑ in the ab plane and over 9000 along c, with a harmonic mean of 3.30. Their density-of-states mass, with all bands and valleys, is 5.60 mₑ. At the edge's own wavevector, the next band of its spin lies 0.40 eV lower. Among the states within 0.1 eV of the edge, that vertical distance falls to about 0.27 eV.", "The magnetic cell is twice as large as the crystal's primitive cell. That folds the bands, so the next band can be the same one, brought from another wavevector.", "The remaining notes are on the crystal's structure and ground state.", "The lowest calculated mixture of competing phases rests on the fitted energy of Mo, with which that metal's compounds are usually off by 0.1 eV for each of its atoms, and seldom by over 0.3. Alloys and other metal-rich compounds of Mo are left out in r²SCAN+U, and one of them might lower the mixture."], "on_the_method": {"known_error": "We have no test on magnets or on bands as narrow as its holes', whose masses depend strongly on the functional and the U, and whose real carriers often hop as small polarons."}}, "run_times": {"this_property": ["r²SCAN+U single point with band energies, 6 runs (20 atoms, 150 k-points, spin-polarised): from 16 s (bands at 35 k-points) to 43 s (bands at 255 k-points) on 16 vCPUs (AMD EPYC), summing to 3.4 min.", "BoltzTraP2, band interpolation and Boltzmann transport (20 atoms, 8 bands, 557 irreducible k-points): 14 s on 4 vCPUs (Intel Xeon).", "Together these used 55 vCPU-minutes."]}}